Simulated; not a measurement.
{"formula": "Y3Co2Ge7", "space_group": "Cmmm", "property": "Bader charges", "method": {"name": "r²SCAN, with Bader's analysis of the density", "program": "our DFT code", "known_error": "In our tests on over 100 crystals, our DFT code's and VASP's mean charges of an element differed by 0.01 e in the median, and by about 0.3 e at most, in perchlorates, where our DFT code's match a calculation with all the electrons."}, "notes": ["Sites are numbered by element in the order of the structure's list, and are given only where an element's atoms differ by 0.05 e or more.", "A Bader charge is not an oxidation state: in a salt it's usually smaller, and in an alloy it also counts how the atoms share the space.", "Our own script averages the atoms' charges, and gives any maximum of the density on a bond between two like atoms of a non-metal or metalloid to those atoms.", "Electrons between the atoms, as in an electride, count as an atom's unless the density has a maximum there.", "The remaining notes are on the crystal's structure and ground state.", "r²SCAN puts the magnetic metals Cr, Fe and Co too low in energy beside many of their compounds, so one that has been made can seem unstable, most of all where that element is among its competing phases."], "structure": {"cell": {"a": 4.164, "b": 25.034, "c": 4.173}, "sites": [["Y", "2a", 0, 0, 0], ["Y", "4j", 0, 0.3156, 0.5], ["Co", "4i", 0, 0.1287, 0], ["Ge", "2c", 0.5, 0, 0.5], ["Ge", "4i", 0, 0.22, 0], ["Ge", "4i", 0, 0.4103, 0], ["Ge", "4j", 0, 0.0894, 0.5]], "relaxed_in": "r²SCAN", "starting_structure": "a calculated one from the Alexandria database"}, "values": {"mean_charges_e": {"Y": 1.66, "Co": -0.54, "Ge": -0.56}, "charges_of_unlike_sites_e": {"Y1": 1.63, "Y2": 1.68, "Ge1": -0.6, "Ge2": -0.93, "Ge3": -0.36, "Ge4": -0.37}, "mean_basin_volumes_Å3": {"Y": 15.3, "Co": 14.1, "Ge": 20.5}}, "ground_state": {"method": "r²SCAN", "program": "our DFT code", "energy_above_hull_meV_per_atom": 22, "magnetic_order": "none"}, "run_times": {"this_property": ["Our DFT code, r²SCAN single point with Bader charges (12 atoms, 480 k-points): 21 s on 16 vCPUs (AMD EPYC)."]}}